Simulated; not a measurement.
{"formula": "BaMg2F8", "space_group": "C2/m", "property": "band gap under pressure", "method": {"name": "r²SCAN, from cells of slightly less and more volume with the shape and atoms relaxed, at 0 K", "program": "dft", "known_error": "In our tests of r²SCAN on nine mostly stiff crystals without moments, the gap's dE/d ln V was on average 1.0 eV from the measured one and its dE/dP 7 meV per GPa, though a soft crystal's error per GPa can be many times that."}, "notes": ["The remaining notes are on the crystal's structure and ground state.", "The gap of a halide in r²SCAN is typically 25 to 35% too narrow, by our tests."], "caution": "Some of these results are doubtful; see the notes after them.", "structure": {"cell": {"a": 6.175, "b": 11.079, "c": 3.921, "beta": 91.35}, "sites": [["Ba", "2a", 0, 0, 0], ["Mg", "4h", 0, 0.2711, 0.5], ["F", "4g", 0, 0.2539, 0], ["F", "4i", 0.4434, 0, 0.1557], ["F", "8j", 0.2215, 0.1318, 0.5126]], "relaxed_in": "r²SCAN", "starting_structure": "a calculated one from the Alexandria database"}, "values": {"gap_slope_with_pressure_meV_per_GPa": 13.6, "gap_slope_with_log_volume_eV": -1.04, "least_direct_gap_slope_with_log_volume_eV": -1.13, "hydrostatic_bulk_modulus_GPa": 76.2}, "ground_state": {"method": "r²SCAN", "program": "dft", "energy_above_hull_meV_per_atom": 68, "band_gap_eV": 2.02, "magnetic_order": "none"}, "notes_on_the_results": {"notes": ["With 2% less and more volume (steps of 0.02 in ln V), and the shape and atoms relaxed, the pressure changes by +1.60 and −1.45 GPa, which is a bulk modulus of 76.2 GPa. Each 1% of volume changes a by 0.29%, b by 0.46% and c by 0.25%, and the angles too.", "The r²SCAN gap changes by +18 meV when squeezed and by −23 meV when stretched, so dE/d ln V is −1.04 eV and dE/dP is 13.6 meV per GPa.", "The least direct gap changes by +20 meV when squeezed and by −25 meV when stretched, so its dE/d ln V is −1.13 eV and its dE/dP is 14.9 meV per GPa.", "A small strain leads to a lower energy, so the structure may be unstable, and these results are for it with its symmetry kept."]}, "run_times": {"this_property": ["r²SCAN relaxation in a fixed cell, 7 runs (11 atoms, 288 k-points): from 7 s (1 step) to 13 s (5 steps) on 16 vCPUs (AMD EPYC), summing to 70 s.", "r²SCAN single point with band energies, 3 runs (11 atoms, bands at 64 k-points): from 11 s (60 k-points) to 14 s (80 k-points) on 4 vCPUs (AMD EPYC), summing to 38 s.", "Together these used 21 vCPU-minutes."]}}